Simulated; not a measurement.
{"formula": "RbKAl2Br8", "space_group": "R-3", "property": "effective masses", "method": {"name": "r²SCAN+rVV10 without spin–orbit coupling or phonons, as the bare bands' conductivity masses, averaged over each edge's carriers at 300 K", "program": "The DFT code and BoltzTraP2 26.3.1", "known_error": "We have no test on bands as narrow as its holes', whose masses depend strongly on the functional, and whose real carriers often hop as small polarons, while in our tests the electrons' masses of 12 semiconductors were 8% off HSE06's."}, "notes": ["A carrier's mass is the harmonic mean over directions.", "The distance to the next band is the least at one k-point, among the states within 0.1 eV of the edge.", "Spin–orbit coupling splits a degenerate valence top, and can make the holes' density-of-states mass lighter.", "The remaining notes are on the crystal's structure and ground state.", "The gap of a halide in r²SCAN+rVV10 is typically 25 to 35% too narrow, by our tests."], "values": {"electron_mass_mₑ": 0.38, "electron_masses_by_direction_mₑ": {"in the ab plane": 0.36, "along c": 0.41}, "electron_density_of_states_mass_mₑ": 0.37, "effective_density_of_conduction_states_at_300_K_per_cm3": 5.7e+18, "conduction_bottom_at": "Γ", "distance_to_the_next_conduction_band_eV": 1.12, "hole_mass_mₑ": 8.8, "hole_masses_by_direction_mₑ": {"in the ab plane": 12, "along c": 5.9}, "hole_density_of_states_mass_mₑ": 15, "effective_density_of_valence_states_at_300_K_per_cm3": 1.5e+21, "valence_top_at": "Γ", "distance_to_the_next_valence_band_eV": 0.0}, "structure": {"cell": {"a": 6.985, "c": 28.955}, "sites": [["Rb", "3a", 0, 0, 0], ["K", "3b", 0, 0, 0.5], ["Al", "6c", 0, 0, 0.2575], ["Br", "6c", 0, 0, 0.3369], ["Br", "18f", -0.0032, 0.3866, 0.4357]], "relaxed_in": "r²SCAN+rVV10", "starting_structure": "a calculated one from the Alexandria database"}, "ground_state": {"method": "r²SCAN+rVV10", "program": "dft", "energy_above_hull_meV_per_atom": 8, "magnetic_order": "none"}, "notes_on_the_results": {"notes": ["Two bands meet at the valence top, to within 5 meV."]}, "run_times": {"this_property": ["r²SCAN+rVV10 single point with band energies, 5 runs (12 atoms, 25 k-points): from 5 s (bands at 35 k-points) to 25 s (bands at 255 k-points) on 16 vCPUs, summing to 78 s.", "BoltzTraP2, band interpolation and Boltzmann transport (12 atoms, 8 bands, 532 irreducible k-points): 5 s on 4 vCPUs (AMD EPYC).", "Together these used 21 vCPU-minutes."]}}